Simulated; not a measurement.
{"formula": "SiTeS", "space_group": "P2_1/c", "property": "Seebeck coefficient against doping and temperature", "of": {"carriers": "holes"}, "method": {"name": "Boltzmann equation at a constant relaxation time, on r²SCAN's bands with spin–orbit coupling and without rVV10", "program": "The DFT code and BoltzTraP2 26.3.1"}, "notes": ["BoltzTraP2 interpolated the bands from 382 k-points that symmetry leaves distinct, and misses further points near the edges by about 2 meV.", "Each mass is that of one parabolic band with as many holes and the same conductivity or Seebeck coefficient.", "The values without an axis are for grains of all orientations side by side. In so low a symmetry the axes are the conductivity's principal ones, which are found anew at each doping and temperature.", "While one sign of carrier conducts, the coefficient depends on how the relaxation time changes with energy, and not on its length. The second set of values has scattering in proportion to the density of states, which in doped crystals missed measurements by more, nearly always falling short, and sometimes had the wrong sign.", "Doping only moves the Fermi level in the static crystal's bands, which is crude at 10²¹ per cm³. Phonon drag and polarons are left out, and whether the crystal can be so doped or so heated isn't calculated.", "The remaining notes are on the crystal's structure and ground state.", "The gap in r²SCAN+rVV10 is typically 20 to 30% too narrow, by our tests."], "caution": "Some of these results are doubtful; see the notes after them.", "structure": {"cell": {"a": 7.453, "b": 7.688, "c": 6.668, "beta": 113.81}, "sites": [["Si", "4e", 0.1302, 0.1245, 0.1346], ["Te", "4e", 0.2853, 0.1142, 0.5475], ["S", "4e", 0.1845, 0.6217, 0.5176]], "relaxed_in": "r²SCAN+rVV10", "starting_structure": "a calculated one, made by putting other elements into a structure from the Materials Project or the Crystallography Open Database and relaxing it with the learned potential PET-OMat"}, "values": {"net_doping_per_cm3": [1e+18, 1e+19, 1e+20, 1e+21], "seebeck_coefficient_microvolt_per_K": {"300 K": [685, 486, 292, 120], "600 K": [766, 567, 370, 177], "900 K": [803, 604, 406, 210]}, "seebeck_coefficient_with_scattering_by_density_of_states_microvolt_per_K": {"300 K": [615, 417, 224, 68], "600 K": [722, 524, 328, 148], "900 K": [789, 591, 394, 208]}, "seebeck_coefficient_by_axis_microvolt_per_K": {"best conducting": {"300 K": [687, 489, 293, 113], "600 K": [760, 562, 364, 170], "900 K": [793, 595, 397, 199]}, "second": {"300 K": [686, 488, 294, 126], "600 K": [770, 571, 374, 180], "900 K": [805, 606, 408, 210]}, "third": {"300 K": [677, 479, 286, 125], "600 K": [771, 573, 376, 186], "900 K": [818, 620, 422, 228]}}, "conductivity_over_relaxation_time_1e18_per_ohm_m_s": {"300 K": [0.011, 0.11, 1.0, 8.0], "600 K": [0.007, 0.07, 0.69, 6.0], "900 K": [0.0054, 0.054, 0.53, 4.9]}, "conductivity_over_relaxation_time_by_axis_1e18_per_ohm_m_s": {"best conducting": {"300 K": [0.016, 0.15, 1.5, 12], "600 K": [0.0099, 0.099, 0.97, 8.5], "900 K": [0.0074, 0.074, 0.73, 6.6]}, "second": {"300 K": [0.0094, 0.094, 0.91, 7.1], "600 K": [0.0063, 0.063, 0.62, 5.5], "900 K": [0.0049, 0.049, 0.49, 4.5]}, "third": {"300 K": [0.0073, 0.073, 0.69, 5.2], "600 K": [0.0047, 0.047, 0.47, 4.1], "900 K": [0.0038, 0.038, 0.38, 3.6]}}, "fermi_level_below_the_valence_band_top_eV": {"300 K": [-0.15, -0.09, -0.03, 0.05], "600 K": [-0.36, -0.24, -0.12, 0.02], "900 K": [-0.58, -0.4, -0.22, -0.03]}, "conductivity_mass_in_electron_masses": {"300 K": [2.6, 2.6, 2.7, 3.5], "600 K": [4.0, 4.0, 4.1, 4.7], "900 K": [5.2, 5.2, 5.3, 5.8]}, "seebeck_mass_in_electron_masses": {"300 K": [4.4, 4.4, 4.4, 4.5], "600 K": [4.1, 4.1, 4.1, 3.9], "900 K": [3.7, 3.7, 3.6, 3.5]}, "highest_power_factor_over_relaxation_time_1e10_W_per_m_K2_s": {"300 K": 13, "600 K": 19, "900 K": 22}, "doping_at_that_power_factor_per_cm3": {"300 K": 5e+20, "600 K": 9e+20, "900 K": 1e+21}, "seebeck_coefficient_at_that_power_factor_microvolt_per_K": {"300 K": 166, "600 K": 183, "900 K": 210}, "gap_of_these_bands_eV": 2.14}, "ground_state": {"method": "r²SCAN+rVV10", "program": "dft", "energy_above_hull_meV_per_atom": 28, "magnetic_order": "none"}, "notes_on_the_results": {"notes": ["The bands have a gap of 2.14 eV, against a gap of 2.17 eV without spin–orbit coupling.", "Within 0.3 eV of their top, the valence bands have maxima at a point near k = (0.08, 0.27, −0.18) (4 valleys), at a point near k = (0.42, 0.15, −0.55) (2 valleys, 0.06 eV lower), at a point near k = (0.38, 0, −0.38) (2 valleys, 0.25 eV lower) and at Γ (one valley, 0.27 eV lower). Here k is in the reciprocal axes of the conventional cell. Valleys with a barrier of under 15 meV between them count as one.", "The highest power factor is sought among the dopings of 10¹⁷ to 10²¹ per cm³ that give the coefficient the carriers' own sign, and leave the Fermi level within 0.5 eV of the gap. At 900 K it is still rising at one of those limits.", "The remaining notes are on the crystal's structure and ground state.", "The crystal's relaxation moved far from the starting structure."], "on_the_method": {"known_error": "In our only tests with gaps over 1 eV in r²SCAN, on three oxides and TiCoSb, whose gaps reach 2.2 eV, it fell short of all 14 measured coefficients, typically by a third."}}, "run_times": {"this_property": ["r²SCAN single point, 2 runs (12 atoms): 10 s (36 k-points) and 18 s (120 k-points) on 4 vCPUs (Intel Xeon).", "r²SCAN single point with band energies, 5 runs (12 atoms, 36 k-points): from 7 s (bands at 15 k-points) to 19 s (bands at 76 k-points) on 4 vCPUs, summing to 61 s.", "r²SCAN single point with band energies (12 atoms, 36 k-points, bands at 15 k-points): 3 s on one H100 GPU.", "r²SCAN+SOC single point with band energies, 3 runs (12 atoms, 36 k-points): from 17 s (bands at 40 k-points) to 76 s (bands at 201 k-points) on 16 vCPUs (AMD EPYC), summing to 2.6 min.", "BoltzTraP2, band interpolation and Boltzmann transport (12 atoms, 12 bands, 382 irreducible k-points): 7 s on 4 vCPUs (AMD EPYC).", "BoltzTraP2, band interpolation and search for valleys (12 atoms, 12 bands, 382 irreducible k-points): 4 s on 4 vCPUs (AMD EPYC).", "Together these used 49 vCPU-minutes and 3 s of an H100."]}}